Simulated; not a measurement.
{"material": "Er₅Ga₃ on AlN(0001)", "family": "contacts to nitride semiconductors", "design": {"semiconductor": "AlN", "face": "(0001)", "contact": "Er5Ga3"}, "name": "Er₅Ga₃ on AlN(0001)", "semiconductor": "AlN", "semiconductor_face": "(0001)", "contact": "Er5Ga3", "contact_structure": "relaxed from COD 1525047", "contact_space_group": "P6_3/mcm", "spin": "none, so any magnetic order is left out", "terminating_element": null, "segregated_element": null, "method": "Periodic cells of alternating semiconductor and contact, each with two interfaces and its own orientation of the contact, which takes the strain. The learned potential PET-MAD chose each cell's endings and arrangement. Our DFT code then relaxed all but the semiconductor's middle in r²SCAN (PAW, 480 eV). A barrier joins r²SCAN's Fermi level to the bulk's HSE06 band edges through the electrostatic potential in that middle, with spin–orbit coupling in the valence edge. It is the named face's, and the interface energy is the mean of that face's and the opposite one's. The interface energy is against the bulk semiconductor and the strained contact, whose strain energy is the learned potential's, at the chemical potentials given, which are in the middle of any range that is left free, and against the pure element for any added atoms. That with no reservoir has each cell at the potentials that favour it least, of those that the two crystals allow. A relaxation has settled once its forces are under 0.12 eV/Å and the next step promises under 0.03 eV, or once they are under 0.35 eV/Å and two steps have gained under 0.03 eV.", "check_against_measurements": {"summary": "This method failed its comparison with measurements on such contacts. Against published electron barriers of 13 contacts on GaN and AlN, it was 1.16 eV off (root mean square), though studies of n-type and p-type layers differ by more than that among themselves. Within one study, the difference between two contacts was 1.00 eV off, which is worse than the 0.42 eV of predicting none. AlGaN₂, BN, most compounds and interface energies are unchecked. That comparison came before the search was made to favour stoichiometric faces, and a rerun of most of its cases was still worse than predicting none. The calculated gaps of GaN and AlN are 3.15 and 5.61 eV, against a measured 3.43 (Liu et al., MRS Proceedings) and 6.02 (Physical Review B 82, 075208, 2010). So these values are this method's, and aren't known to be a real contact's.", "properties": {}}, "known_limit": "Where our DFT code holds a lanthanide's 4f shell in the core, it uses pslibrary's PAW files with an added f projector. That projector was set by agreement with VASP, so a repeat in VASP isn't wholly independent.", "notes": ["with one cell, the barrier is that of the arrangement found, and another search could give a different one", "on this polar face the barrier is rough, as the potential's slope in the semiconductor's middle is followed in a straight line to the face", "the 4f electrons of Er are held in the core, as for a trivalent atom", "every interface is clean and at 0 K; the search lets the outer 3 to 4 Å of each crystal mix, which for a reactive metal can take up most or all of the contact, as that may be only 11 Å thick", "the search is short and can miss the lowest arrangement, and the barriers have no image lowering or band bending", "the k-mesh is shifted to leave out the zone's centre, so states at a band's very edge aren't sampled; a negative barrier means that the Fermi level lies in the band, and its size is rough", "VASP supplied the band edges' small steps from the k-mesh to the true extrema, and the spin–orbit shift", "the learned potential was given Y in place of Er", "in choosing the cells, any more or less N than a stoichiometric face has was priced at whichever end of the semiconductor's range of chemical potentials favours it least", "the search could add or remove outer atoms, so the element that meets the contact needn't be the one that usually ends this face"], "caution": "Some of these results are doubtful; see the notes after them.", "electron_barrier_eV": 2.45, "hole_barrier_eV": 3.16, "hse06_band_gap_eV": 5.61, "interface_energy_J_per_m2": 1.28, "interface_energy_with_no_reservoir_J_per_m2": 1.34, "values_are": "means over the cells", "cells_without_a_result": 0, "barrier_standard_error_eV": 0.27, "barrier_standard_error_is": "from the 0.27 eV by which such a contact's cells usually scatter", "chemical_potentials_against_the_elements_eV": {"Al": -1.63, "N": -1.63, "Er": -0.46, "Ga": -0.77}, "cells": [{"contact_face": "(0001)", "contact_strains_percent": [-3.1, -3.1], "area_angstrom2": 58.5, "formula": "Al63Er26Ga15N63", "electron_barrier_eV": 2.45, "hole_barrier_eV": 3.16, "interface_energy_J_per_m2": 1.28, "rough_electron_barrier_at_the_opposite_face_eV": 2.11, "k_mesh": [4, 4, 1], "largest_force_eV_per_angstrom": 0.066, "relaxation_settled": true, "thickest_mixed_layer_angstrom": 0.0, "contact_atoms": 41, "contact_atoms_over_3.6_angstrom_from_the_semiconductors": 31, "structure_from_the_learned_potential": {"lattice_angstrom": [[-1.553, 8.069, 0.0], [-6.212, -5.38, 0.0], [-1.851, -0.035, 40.442]], "species": ["Er", "Er", "Ga", "Ga", "Er", "Er", "Er", "Er", "N", "N", "N", "N", "N", "N", "N", "Al", "Al", "Al", "Al", "Al", "Al", "Al", "N", "N", "N", "N", "N", "N", "N", "Al", "Al", "Al", "Al", "Al", "Al", "Al", "N", "N", "N", "N", "N", "N", "N", "Al", "Al", "Al", "Al", "Al", "Al", "Al", "N", "N", "N", "N", "N", "N", "N", "Al", "Al", "Al", "Al", "Al", "Al", "Al", "N", "N", "N", "N", "N", "N", "N", "Al", "Al", "Al", "Al", "Al", "Al", "Al", "N", "N", "N", "N", "N", "N", "N", "Al", "Al", "Al", "Al", "Al", "Al", "Al", "N", "N", "N", "N", "N", "N", "N", "Al", "Al", "Al", "Al", "Al", "Al", "Al", "N", "N", "N", "N", "N", "N", "N", "Al", "Al", "Al", "Al", "Al", "Al", "Al", "N", "N", "N", "N", "N", "N", "N", "Al", "Al", "Al", "Al", "Al", "Al", "Al", "Ga", "Ga", "Ga", "Er", "Er", "Er", "Er", "Er", "Er", "Ga", "Er", "Ga", "Er", "Ga", "Er", "Er", "Ga", "Er", "Ga", "Er", "Er", "Ga", "Er", "Er", "Ga", "Er", "Er", "Ga", "Er", "Ga", "Er", "Er", "Ga"], "cartesian_positions_angstrom": [[-4.035, 5.524, -14.919], [-4.871, 0.257, -14.609], [-5.566, 3.272, -14.053], [-2.037, 0.239, -13.836], [-6.189, -3.24, -12.566], [-3.282, 3.071, -12.182], [-1.205, 6.493, -12.122], [-3.191, -1.605, -11.851], [-3.128, 5.402, -10.479], [-1.556, 2.64, -10.44], [-4.702, -2.653, -10.387], [-7.715, 2.688, -10.343], [-6.279, 0.083, -10.311], [-4.553, 2.685, -10.269], [-3.131, -0.104, -10.2], [-1.559, 4.451, -9.742], [-4.69, 4.459, -9.672], [-6.218, -3.605, -9.667], [-6.127, 1.848, -9.628], [-3.067, 1.696, -9.627], [-1.498, -0.869, -9.617], [-4.785, -0.852, -9.622], [-1.57, 4.47, -7.84], [-4.666, 4.498, -7.802], [-6.214, -3.585, -7.793], [-6.197, 1.81, -7.758], [-1.529, -0.908, -7.763], [-3.085, 1.777, -7.759], [-4.694, -0.898, -7.757], [-3.103, 5.369, -7.171], [-6.24, 0.006, -7.166], [-4.639, 2.695, -7.162], [-3.111, -0.019, -7.164], [-1.55, 2.692, -7.164], [-4.666, -2.687, -7.159], [-7.752, 2.696, -7.149], [-4.659, -2.694, -5.28], [-6.224, 0.0, -5.283], [-3.107, -0.007, -5.282], [-4.653, 2.693, -5.281], [0.0, 0.003, -5.274], [-1.549, 2.692, -5.283], [-3.105, 5.374, -5.288], [-6.212, -3.585, -4.666], [-1.556, 4.482, -4.665], [-4.664, -0.897, -4.674], [-6.21, 1.795, -4.672], [-1.553, -0.9, -4.671], [-3.103, 1.79, -4.673], [-4.658, 4.483, -4.668], [-6.212, -3.586, -2.781], [-1.553, 4.483, -2.781], [-4.659, -0.897, -2.781], [-6.212, 1.793, -2.781], [-1.553, -0.897, -2.781], [-3.106, 1.793, -2.781], [-4.659, 4.483, -2.781], [-4.659, -2.69, -2.193], [-6.212, 0.0, -2.193], [-3.106, 0.0, -2.193], [-4.659, 2.69, -2.193], [0.0, 0.0, -2.193], [-1.553, 2.69, -2.193], [-3.106, 5.38, -2.193], [-4.659, -2.69, -0.294], [-6.212, 0.0, -0.294], [-3.106, 0.0, -0.294], [-4.659, 2.69, -0.294], [0.0, 0.0, -0.294], [-1.553, 2.69, -0.294], [-3.106, 5.38, -0.294], [-6.212, -3.586, 0.294], [-1.553, 4.483, 0.294], [-4.659, -0.897, 0.294], [-6.212, 1.793, 0.294], [-1.553, -0.897, 0.294], [-3.106, 1.793, 0.294], [-4.659, 4.483, 0.294], [-6.212, -3.586, 2.193], [-1.553, 4.483, 2.193], [-4.659, -0.897, 2.193], [-6.212, 1.793, 2.193], [-1.553, -0.897, 2.193], [-3.106, 1.793, 2.193], [-4.659, 4.483, 2.193], [-4.659, -2.69, 2.781], [-6.212, 0.0, 2.781], [-3.106, 0.0, 2.781], [-4.659, 2.69, 2.781], [0.0, 0.0, 2.781], [-1.553, 2.69, 2.781], [-3.106, 5.38, 2.781], [-4.66, -2.685, 4.693], [-6.214, -0.003, 4.692], [-3.114, 0.001, 4.69], [-4.659, 2.69, 4.694], [0.005, 0.006, 4.691], [-1.549, 2.688, 4.692], [-3.104, 5.373, 4.692], [-6.208, -3.58, 5.27], [-1.55, 4.477, 5.268], [-4.665, -0.895, 5.272], [-6.211, 1.789, 5.26], [-1.554, -0.895, 5.236], [-3.102, 1.796, 5.259], [-4.664, 4.485, 5.261], [-1.552, -0.894, 7.128], [-3.097, 1.798, 7.175], [-6.212, 1.784, 7.178], [-4.669, 4.488, 7.181], [-1.547, 4.469, 7.197], [-6.201, -3.573, 7.199], [-4.671, -0.891, 7.204], [-3.104, 5.395, 7.701], [-0.012, -0.004, 7.706], [-3.091, -0.004, 7.714], [-4.657, 2.688, 7.719], [-6.225, 0.004, 7.768], [-1.551, 2.678, 7.768], [-4.651, -2.677, 7.772], [-3.102, 5.412, 9.587], [-0.032, -0.008, 9.595], [-3.075, -0.018, 9.605], [-4.657, 2.684, 9.629], [-1.559, 2.647, 9.734], [-6.253, 0.024, 9.743], [-4.626, -2.664, 9.754], [-4.589, 4.463, 10.214], [-6.234, 1.867, 10.224], [-1.621, 4.46, 10.26], [-3.153, 1.742, 10.25], [-6.179, -3.628, 10.271], [-4.64, -0.821, 10.271], [-1.548, -0.902, 10.305], [-3.097, 4.746, 12.444], [-7.272, 3.013, 12.453], [-3.674, 0.296, 12.529], [-4.357, -2.503, 12.849], [-6.558, 0.187, 12.879], [-1.54, 2.314, 12.976], [-4.728, 2.764, 14.2], [-1.529, -0.979, 14.271], [-4.731, -0.512, 15.845], [-2.505, 1.436, 15.814], [-5.858, -3.813, 16.164], [-6.843, 1.374, 15.981], [-1.946, 4.225, 16.164], [-4.721, 5.186, 16.044], [-4.609, 2.527, 17.659], [-1.686, -0.771, 17.677], [-3.124, 4.647, 19.219], [-4.324, -2.421, 19.246], [-7.207, 3.075, 19.328], [-6.586, 0.205, 19.218], [-1.528, 2.317, 19.604], [-3.718, 0.386, 19.871], [-1.42, -1.179, 21.133], [-4.908, 2.865, 21.129], [-2.634, 1.337, 22.303], [-4.857, -0.563, 22.508], [-6.008, -3.902, 22.847], [-6.931, 1.329, 23.018], [-2.078, 4.131, 23.053], [-4.797, 5.174, 22.859], [-4.502, 2.387, 24.676], [-1.746, -0.649, 24.716], [-3.065, 4.384, 26.232]]}, "structure_relaxed_in_r2scan": {"lattice_angstrom": [[-1.553, 8.069, 0.0], [-6.212, -5.38, 0.0], [-1.737, 0.034, 39.842]], "species": ["Er", "Er", "Ga", "Ga", "Er", "Er", "Er", "Er", "N", "N", "N", "N", "N", "N", "N", "Al", "Al", "Al", "Al", "Al", "Al", "Al", "N", "N", "N", "N", "N", "N", "N", "Al", "Al", "Al", "Al", "Al", "Al", "Al", "N", "N", "N", "N", "N", "N", "N", "Al", "Al", "Al", "Al", "Al", "Al", "Al", "N", "N", "N", "N", "N", "N", "N", "Al", "Al", "Al", "Al", "Al", "Al", "Al", "N", "N", "N", "N", "N", "N", "N", "Al", "Al", "Al", "Al", "Al", "Al", "Al", "N", "N", "N", "N", "N", "N", "N", "Al", "Al", "Al", "Al", "Al", "Al", "Al", "N", "N", "N", "N", "N", "N", "N", "Al", "Al", "Al", "Al", "Al", "Al", "Al", "N", "N", "N", "N", "N", "N", "N", "Al", "Al", "Al", "Al", "Al", "Al", "Al", "N", "N", "N", "N", "N", "N", "N", "Al", "Al", "Al", "Al", "Al", "Al", "Al", "Ga", "Ga", "Ga", "Er", "Er", "Er", "Er", "Er", "Er", "Ga", "Er", "Ga", "Er", "Ga", "Er", "Er", "Ga", "Er", "Ga", "Er", "Er", "Ga", "Er", "Er", "Ga", "Er", "Er", "Ga", "Er", "Ga", "Er", "Er", "Ga"], "cartesian_positions_angstrom": [[-4.208, 5.464, -14.786], [-4.923, 0.15, -14.491], [-5.59, 3.073, -13.912], [-2.068, 0.214, -13.758], [-6.166, -3.224, -12.736], [-3.272, 3.012, -12.166], [-1.21, 6.5, -12.103], [-3.183, -1.603, -11.803], [-3.127, 5.414, -10.417], [-1.57, 2.646, -10.399], [-4.685, -2.645, -10.344], [-7.71, 2.677, -10.297], [-6.282, 0.085, -10.261], [-4.551, 2.688, -10.218], [-3.129, -0.095, -10.148], [-1.565, 4.456, -9.742], [-4.682, 4.462, -9.668], [-6.217, -3.598, -9.709], [-6.128, 1.849, -9.626], [-3.067, 1.703, -9.614], [-1.49, -0.865, -9.607], [-4.789, -0.849, -9.616], [-1.573, 4.47, -7.808], [-4.664, 4.501, -7.773], [-6.215, -3.584, -7.792], [-6.195, 1.812, -7.731], [-1.529, -0.907, -7.733], [-3.084, 1.776, -7.729], [-4.696, -0.897, -7.731], [-3.103, 5.369, -7.171], [-6.242, 0.008, -7.175], [-4.638, 2.696, -7.17], [-3.112, -0.02, -7.173], [-1.544, 2.691, -7.174], [-4.671, -2.689, -7.173], [-7.75, 2.702, -7.162], [-4.66, -2.694, -5.273], [-6.225, 0.002, -5.272], [-3.108, -0.008, -5.271], [-4.652, 2.694, -5.27], [0.0, 0.006, -5.267], [-1.546, 2.693, -5.274], [-3.105, 5.375, -5.274], [-6.211, -3.585, -4.675], [-1.555, 4.481, -4.675], [-4.666, -0.897, -4.686], [-6.21, 1.796, -4.683], [-1.552, -0.898, -4.682], [-3.102, 1.79, -4.685], [-4.659, 4.483, -4.678], [-6.212, -3.586, -2.781], [-1.553, 4.483, -2.781], [-4.659, -0.897, -2.781], [-6.212, 1.793, -2.781], [-1.553, -0.897, -2.781], [-3.106, 1.793, -2.781], [-4.659, 4.483, -2.781], [-4.659, -2.69, -2.193], [-6.212, 0.0, -2.193], [-3.106, 0.0, -2.193], [-4.659, 2.69, -2.193], [0.0, 0.0, -2.193], [-1.553, 2.69, -2.193], [-3.106, 5.38, -2.193], [-4.659, -2.69, -0.294], [-6.212, 0.0, -0.294], [-3.106, 0.0, -0.294], [-4.659, 2.69, -0.294], [0.0, 0.0, -0.294], [-1.553, 2.69, -0.294], [-3.106, 5.38, -0.294], [-6.212, -3.586, 0.294], [-1.553, 4.483, 0.294], [-4.659, -0.897, 0.294], [-6.212, 1.793, 0.294], [-1.553, -0.897, 0.294], [-3.106, 1.793, 0.294], [-4.659, 4.483, 0.294], [-6.212, -3.586, 2.193], [-1.553, 4.483, 2.193], [-4.659, -0.897, 2.193], [-6.212, 1.793, 2.193], [-1.553, -0.897, 2.193], [-3.106, 1.793, 2.193], [-4.659, 4.483, 2.193], [-4.659, -2.69, 2.781], [-6.212, 0.0, 2.781], [-3.106, 0.0, 2.781], [-4.659, 2.69, 2.781], [0.0, 0.0, 2.781], [-1.553, 2.69, 2.781], [-3.106, 5.38, 2.781], [-4.659, -2.685, 4.681], [-6.215, -0.002, 4.681], [-3.114, -0.002, 4.678], [-4.66, 2.69, 4.68], [0.003, 0.006, 4.678], [-1.549, 2.687, 4.68], [-3.103, 5.373, 4.679], [-6.207, -3.581, 5.282], [-1.55, 4.476, 5.28], [-4.666, -0.896, 5.284], [-6.214, 1.79, 5.27], [-1.554, -0.896, 5.251], [-3.104, 1.792, 5.267], [-4.663, 4.484, 5.27], [-1.554, -0.897, 7.13], [-3.102, 1.791, 7.161], [-6.216, 1.788, 7.168], [-4.666, 4.486, 7.169], [-1.548, 4.467, 7.186], [-6.2, -3.575, 7.19], [-4.675, -0.894, 7.195], [-3.104, 5.389, 7.736], [-0.014, -0.002, 7.743], [-3.096, -0.008, 7.746], [-4.657, 2.685, 7.743], [-6.228, 0.009, 7.796], [-1.557, 2.671, 7.79], [-4.646, -2.682, 7.802], [-3.093, 5.395, 9.607], [-0.033, 0.006, 9.62], [-3.091, -0.024, 9.621], [-4.654, 2.68, 9.632], [-1.572, 2.639, 9.717], [-6.253, 0.039, 9.736], [-4.613, -2.674, 9.748], [-4.582, 4.447, 10.262], [-6.23, 1.88, 10.267], [-1.598, 4.441, 10.289], [-3.16, 1.736, 10.295], [-6.18, -3.599, 10.301], [-4.664, -0.83, 10.298], [-1.554, -0.909, 10.339], [-3.114, 4.71, 12.492], [-7.214, 3.009, 12.498], [-3.691, 0.331, 12.583], [-4.404, -2.471, 12.815], [-6.563, 0.134, 12.852], [-1.509, 2.325, 12.958], [-4.699, 2.777, 14.021], [-1.505, -0.972, 14.086], [-4.692, -0.468, 15.695], [-2.494, 1.448, 15.672], [-5.831, -3.777, 15.98], [-6.816, 1.443, 15.803], [-1.876, 4.244, 15.952], [-4.624, 5.191, 15.874], [-4.587, 2.578, 17.446], [-1.644, -0.758, 17.466], [-3.143, 4.684, 18.897], [-4.305, -2.407, 19.029], [-7.166, 3.079, 19.024], [-6.561, 0.212, 19.024], [-1.496, 2.334, 19.251], [-3.69, 0.406, 19.535], [-1.407, -1.151, 20.781], [-4.821, 2.889, 20.774], [-2.595, 1.35, 21.954], [-4.817, -0.526, 22.173], [-5.921, -3.825, 22.254], [-6.904, 1.414, 22.619], [-1.993, 4.157, 22.649], [-4.692, 5.197, 22.513], [-4.516, 2.4, 24.184], [-1.703, -0.603, 24.204], [-3.108, 4.487, 25.706]]}}], "notes_on_the_results": {"notes": ["the search could add or remove atoms at the chemical potentials given, as if from a reservoir, and the interface energy includes what that gained; had the two crystals been their only source, with pure elements left over, the same cells would give 1.34 J/m², or less if those elements reacted in turn", "the learned potential has this contact's own cell up to 4% from r²SCAN's, so its choice of cells, and the strain energy that the interface energy rests on, are less sure"]}, "run_times": ["structure search with the learned potential PET-MAD (167 atoms): 1,293 s on 16 vCPUs (AMD EPYC).", "r²SCAN relaxation in our DFT code (167 atoms): 204 s on 16 vCPUs (AMD EPYC).", "r²SCAN single point in our DFT code (167 atoms): 1,420 s on 16 vCPUs (Intel Xeon)."]}